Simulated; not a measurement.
{"material": "Pm-3m ScAl₃(100) on P-31m Ta₂N(11-2-1)", "family": "joints between two conductors", "design": {"substrate": "Ta2N", "film": "ScAl3", "fit": 1}, "method": "One abrupt interface between two stoichiometric slabs in vacuum, at 0 K, with the film strained to the substrate. Indices are on the axes of each space group's standard setting. Each crystal was relaxed beforehand in r²SCAN+rVV10 in VASP. The learned potential PET-MAD ranked its faces and endings, and with D3 chose the arrangement, and but for magnetic metals and some other magnets set the film's thinning and inner displacements and each slab's far face, which DFT holds as they are. r²SCAN+rVV10 in our DFT code (PAW, 480 eV, dipole correction) relaxed up to 6 Å on each side of the interface, and the same atoms of each slab alone, for up to three pairs of endings. The values are those of the pair with the highest work of separation less the cost of its two cuts, which is the potential's less what the bare slabs gain in DFT.", "check_against_measurements": {"summary": "The works were compared with published values for 30 pairs. The 6 pairs of solid elements, whose values rest on estimated surface energies, were 0.27 J/m² off (root mean square), but the 24 of a metal on a carbide, nitride or boride, mostly measured as liquid drops and then raised by 28% (the median by which the solid metals' calculated surface energies exceed their liquids' measured surface tensions), were 1.3 J/m² too high on average, and their differences hardly beat predicting none (1.15 against 1.26 J/m²). The work functions of 41 faces, nearly all of elements, were 0.31 eV off, and 0.11 eV too low on average. Works between other compounds, and the distance, are unchecked. About a fifth of the library was added after this comparison: most of its magnets, ordered alloys and semimetals, every crystal of over 24 atoms, and those with Pr, Nd or a noble gas.", "properties": {"work of separation": {"bar": "missed, with an error in a change of 1.18 J/m², against a bar of 0.45 and 1.44 for predicting no change", "least_change_taken_as_resolved": "1.45 J/m²"}, "contact potential": {"bar": "missed, with an error in a change of 0.41 eV, against a bar of 0.30 and 0.82 for predicting no change", "least_change_taken_as_resolved": "0.45 eV"}}}, "warnings": ["Nothing tests how far the two crystals would react in time, or whether this interface could be grown. Other faces, endings or oxygen contents can give very different values."], "substrate": {"formula": "Ta2N", "space_group": "P-31m", "lattice_lengths_A": [5.279, 5.279, 4.923], "face": "(11-2-1)", "cells_in_the_ending": 1, "outer_planes_before_relaxing": "Ta₃N₂, Ta₃ at 0.4 Å, N at 1.3 Å, Ta₃N₂ at 2.4 Å", "on_the_relaxed_bare_face": "each element's outermost atom lies at a depth of 0.0 Å for N and 0.2 Å for Ta", "bare_work_function_eV": 4.33}, "film": {"formula": "ScAl3", "space_group": "Pm-3m", "lattice_lengths_A": [4.079, 4.079, 4.079], "face": "(100)", "cells_in_the_ending": 1, "outer_planes_before_relaxing": "Al₂, ScAl at 2.0 Å", "on_the_relaxed_bare_face": "each element's outermost atom lies at a depth of 0.0 Å for Al and 2.1 Å for Sc", "note": "The lattice lengths are the unstrained crystal's, and the bare levels the strained film's.", "bare_work_function_eV": 4.48}, "fit": "9 cells of ScAl₃(100) on 3 of Ta₂N(11-2-1), with [012] along [1-100], in 153.2 Å² and 243 atoms; the film is strained by +4.1% and −1.7% in the plane and −0.4% along its normal", "values": {"work_of_separation_J_per_m2": 3.3, "shortest_distance_across_A": 2.02, "contact_potential_eV": 0.15}, "standard_errors": {"work_of_separation_J_per_m2": 0.04, "contact_potential_eV": 0.33, "shortest_distance_across_A": 0.08}, "definitions": {"work_of_separation_J_per_m2": "The energy to part the interface into two relaxed slabs, with the film still strained.", "shortest_distance_across_A": "The shortest distance between an atom of the substrate and one of the film.", "contact_potential_eV": "The film's work function less the substrate's, on the bare faces that join.", "standard_errors": "Rough allowances for tied endings, a field in a slab, charge in r²SCAN's bands or a semimetal's gap on the k-mesh. They aren't statistical, and leave out the method's own error."}, "search": ["the learned potential PET-MAD, with D3's dispersion, relaxed 32 placings of 4 pairs of endings, and has a work of separation of 3.71 J/m² for this one", "Ta₂N ends, before relaxing and in one cell of its face, in Ta₃N₂, Ta₃ at 0.4 Å, N at 1.3 Å, Ta₃N₂ at 2.4 Å", "ScAl₃ ends, before relaxing and in one cell of its face, in Al₂, ScAl at 2.0 Å"], "other_endings": ["in the same DFT with ScAl₃ ending in ScAl, Al₂ at 2.0 Å, which ranks 0.04 J/m² behind: contact potential −0.50 eV and work of separation 3.23 J/m², with a bare work function of 3.82 eV for ScAl₃ and Al–N nearest across (its joined cell's furthest atom, of Al, moved 0.50 Å)", "in the same DFT with Ta₂N ending in N, Ta₃N₂ at 1.1 Å, Ta₃ at 1.3 Å, N at 2.3 Å and ScAl₃ ending in ScAl, Al₂ at 2.0 Å, which ranks 0.22 J/m² behind: contact potential −0.38 eV and work of separation 3.07 J/m², with a bare work function of 4.21 eV for Ta₂N, a bare work function of 3.82 eV for ScAl₃ and Al–N nearest across (its joined cell's furthest atom, of Al, moved 0.89 Å)", "another pair of endings ties with the first, in this ranking or in the potential's alone, so its values could have come first"], "bonding": "shortest distance across 2.02 Å (Al–N, the film's atom first); contacts within 1.17 times their covalent radii and 0.7 Å of both atoms' shortest: Al–N 3.9 per nm² at 2.02–2.16 Å, Al–Ta 26.8 per nm² at 2.69–3.07 Å", "structure": {"cell_A": [[5.791, 7.076, 0.0], [-15.864, 7.076, 0.0], [0.0, 0.0, 35.84]], "symbols": "N Ta Ta Ta N N Ta Ta Ta N Ta Ta Ta N N Ta Ta Ta N Ta Ta Ta N N Ta Ta Ta N Ta Ta Ta N N Ta Ta Ta N Ta Ta Ta N N Ta Ta Ta N Ta Ta Ta N N Ta Ta Ta N Ta Ta Ta N N Ta Ta Ta N Ta Ta Ta N N Ta Ta Ta N Ta Ta Ta N N Ta Ta Ta N Ta Ta Ta N N Ta Ta Ta N Ta Ta Ta N N Ta Ta Ta N Ta Ta Ta N N Ta Ta Ta N Ta Ta Ta N N Ta Ta Ta N Ta Ta Ta N N Ta Ta Ta N Ta Ta Ta N N Ta Ta Ta Sc Al Al Al Sc Al Al Al Sc Al Al Al Sc Al Al Al Sc Al Al Al Sc Al Al Al Sc Al Al Al Sc Al Al Al Sc Al Al Al Sc Al Al Al Sc Al Al Al Sc Al Al Al Sc Al Al Al Sc Al Al Al Sc Al Al Al Sc Al Al Al Sc Al Al Al Sc Al Al Al Sc Al Al Al Sc Al Al Al Sc Al Al Al Sc Al Al Al Sc Al Al Al Sc Al Al Al Sc Al Al Al Sc Al Al Al Sc Al Al Al", "substrate_atoms": 135, "positions_from_the_learned_potential_A": [[-9.53, 13.71, 6.57], [-2.3, 7.79, 7.38], [-11.45, 5.52, 7.51], [-7.67, 10.14, 7.5], [-4.45, 7.61, 7.36], [-2.54, 9.94, 7.36], [-4.63, 9.71, 7.8], [-8.54, 5.01, 7.65], [-6.59, 7.39, 7.66], [-6.16, 10.95, 8.71], [-7.68, 12.2, 9.6], [-2.42, 9.85, 9.67], [-4.34, 7.5, 9.67], [-8.39, 4.91, 9.82], [-6.47, 7.25, 9.82], [-10.04, 14.13, 10.01], [-6.65, 9.38, 10.02], [-4.71, 11.74, 10.02], [-2.85, 8.25, 11.02], [-4.33, 9.45, 11.99], [-6.26, 7.09, 11.99], [-8.19, 4.73, 11.99], [-6.46, 9.23, 12.18], [-4.53, 11.59, 12.19], [-6.66, 11.37, 12.37], [-10.54, 6.65, 12.36], [-8.6, 9.01, 12.35], [-8.15, 12.57, 13.33], [-9.62, 13.78, 14.32], [-4.33, 11.42, 14.34], [-6.25, 9.08, 14.32], [-10.32, 6.49, 14.5], [-8.39, 8.83, 14.51], [-3.32, 8.63, 14.71], [-8.59, 10.98, 14.67], [-12.48, 6.26, 14.68], [-4.79, 9.85, 15.7], [-6.3, 11.08, 16.6], [-8.12, 8.7, 16.65], [-10.18, 6.37, 16.63], [-8.42, 10.85, 16.82], [-12.35, 6.11, 16.82], [-8.72, 12.97, 17.12], [-5.26, 8.18, 16.95], [-3.37, 10.59, 17.12], [-0.89, 6.64, 6.57], [-9.52, 7.79, 7.38], [2.99, 5.52, 7.51], [0.98, 3.06, 7.5], [-11.66, 7.61, 7.36], [-9.76, 9.94, 7.36], [-11.85, 9.71, 7.8], [-9.97, 12.08, 7.65], [-13.81, 7.39, 7.66], [2.49, 3.87, 8.71], [0.96, 5.12, 9.6], [-9.64, 9.85, 9.67], [-11.55, 7.5, 9.67], [-9.82, 11.99, 9.82], [-13.69, 7.25, 9.82], [-1.4, 7.05, 10.01], [-13.87, 9.38, 10.02], [-11.93, 11.74, 10.02], [-10.07, 8.25, 11.02], [-11.54, 9.45, 11.99], [-13.47, 7.09, 11.99], [-9.61, 11.81, 11.99], [-13.68, 9.22, 12.17], [-11.74, 11.58, 12.18], [1.98, 4.29, 12.34], [3.9, 6.65, 12.35], [0.05, 1.93, 12.35], [0.51, 5.5, 13.32], [-0.96, 6.7, 14.32], [-11.56, 11.42, 14.32], [-13.48, 9.06, 14.32], [4.11, 6.5, 14.5], [0.24, 1.75, 14.5], [-10.53, 8.63, 14.7], [0.06, 3.89, 14.65], [1.98, 6.27, 14.66], [-12.03, 9.82, 15.67], [2.38, 3.99, 16.6], [0.46, 1.65, 16.62], [4.26, 6.32, 16.62], [0.23, 3.76, 16.81], [2.12, 6.12, 16.82], [0.0, 5.87, 16.91], [-12.53, 8.2, 16.99], [-10.51, 10.56, 16.95], [-8.1, 6.64, 6.57], [-0.87, 0.72, 7.38], [-4.23, 5.52, 7.51], [-6.24, 3.06, 7.5], [2.77, 7.61, 7.36], [-1.11, 2.86, 7.36], [-3.21, 2.63, 7.8], [-1.32, 5.01, 7.65], [0.63, 7.39, 7.66], [-4.73, 3.87, 8.71], [-6.26, 5.12, 9.6], [-0.99, 2.77, 9.67], [2.88, 7.5, 9.67], [-1.17, 4.91, 9.82], [0.75, 7.25, 9.82], [-8.61, 7.05, 10.01], [0.57, 9.38, 10.02], [-3.28, 4.66, 10.02], [-1.43, 1.17, 11.02], [-2.9, 2.37, 11.99], [0.96, 7.09, 11.99], [-0.97, 4.73, 11.99], [0.76, 9.22, 12.19], [-3.1, 4.5, 12.18], [-5.23, 4.28, 12.36], [-3.32, 6.64, 12.35], [-1.38, 9.01, 12.36], [-6.72, 5.49, 13.32], [-8.18, 6.7, 14.32], [-2.91, 4.34, 14.33], [0.96, 9.06, 14.34], [-3.1, 6.49, 14.51], [-1.19, 8.83, 14.5], [-1.91, 1.55, 14.72], [-7.19, 3.9, 14.67], [-5.23, 6.24, 14.66], [-3.39, 2.74, 15.72], [-4.88, 3.99, 16.59], [-1.01, 8.71, 16.63], [-2.88, 6.31, 16.65], [-7.03, 3.78, 16.83], [-5.09, 6.08, 16.8], [-7.24, 5.88, 16.97], [1.88, 8.23, 17.1], [-1.86, 3.48, 17.01], [1.65, 8.31, 29.25], [-3.09, 3.99, 29.27], [-2.3, 2.02, 27.25], [-4.94, 3.2, 27.25], [1.65, 8.31, 25.19], [-3.09, 3.98, 25.2], [-2.29, 2.04, 23.15], [-4.94, 3.18, 23.16], [1.82, 8.23, 21.05], [-3.11, 4.07, 21.34], [-1.62, 1.21, 18.68], [-3.94, 3.21, 19.03], [-3.64, 10.67, 29.25], [-8.38, 6.34, 29.27], [-7.59, 4.38, 27.25], [-10.23, 5.56, 27.25], [-3.64, 10.66, 25.19], [-8.38, 6.34, 25.2], [-7.59, 4.4, 23.16], [-10.22, 5.53, 23.16], [-3.47, 10.57, 21.05], [-8.39, 6.42, 21.32], [-6.9, 3.44, 18.83], [-9.29, 5.53, 19.05], [-5.74, 5.16, 29.25], [-4.69, 7.92, 29.27], [-3.89, 5.95, 27.25], [-6.54, 7.13, 27.25], [-5.74, 5.16, 25.19], [-4.69, 7.91, 25.2], [-3.96, 5.95, 23.14], [-6.53, 7.14, 23.15], [-5.82, 5.08, 21.05], [-4.82, 7.92, 20.98], [-4.55, 6.04, 18.79], [-6.97, 7.53, 19.09], [-2.04, 6.74, 29.25], [-0.99, 9.49, 29.27], [-0.2, 7.53, 27.25], [-2.84, 8.7, 27.25], [-2.05, 6.73, 25.19], [-1.0, 9.48, 25.2], [-0.15, 7.5, 23.15], [-2.84, 8.72, 23.17], [-2.13, 6.84, 21.23], [-0.86, 9.39, 21.25], [-0.2, 7.7, 19.06], [-2.99, 8.37, 18.75], [-8.93, 13.03, 29.25], [-13.67, 8.7, 29.27], [-12.87, 6.74, 27.25], [0.35, 0.84, 27.25], [-8.93, 13.02, 25.19], [-13.67, 8.7, 25.2], [-12.87, 6.76, 23.16], [0.34, 0.81, 23.15], [-8.75, 12.91, 21.07], [-13.69, 8.78, 21.33], [-12.2, 5.84, 18.82], [-14.6, 7.89, 19.08], [-11.03, 7.52, 29.25], [-9.97, 10.28, 29.27], [-9.18, 8.31, 27.25], [-11.82, 9.49, 27.25], [-11.03, 7.52, 25.19], [-9.98, 10.27, 25.2], [-9.25, 8.3, 23.14], [-11.82, 9.5, 23.15], [-11.11, 7.43, 21.05], [-10.12, 10.24, 20.97], [-9.94, 8.38, 18.67], [-12.25, 9.89, 19.06], [-7.33, 9.09, 29.25], [-6.28, 11.85, 29.27], [-5.49, 9.89, 27.25], [-8.13, 11.06, 27.25], [-7.33, 9.09, 25.19], [-6.28, 11.84, 25.2], [-5.44, 9.85, 23.14], [-8.13, 11.07, 23.17], [-7.42, 9.2, 21.21], [-6.14, 11.75, 21.24], [-5.49, 10.06, 19.04], [-8.25, 10.74, 18.87], [-0.45, 2.8, 29.25], [0.6, 5.56, 29.27], [1.4, 3.6, 27.25], [-1.25, 4.77, 27.25], [-0.45, 2.8, 25.19], [0.6, 5.55, 25.2], [1.33, 3.59, 23.14], [-1.24, 4.78, 23.16], [-0.54, 2.76, 21.04], [0.47, 5.56, 20.99], [0.76, 3.65, 18.79], [-1.71, 5.17, 19.09], [3.24, 4.38, 29.25], [4.29, 7.13, 29.27], [-10.78, 12.24, 27.25], [2.45, 6.34, 27.25], [3.24, 4.37, 25.19], [4.29, 7.13, 25.2], [-10.73, 12.22, 23.14], [2.46, 6.37, 23.16], [3.16, 4.48, 21.21], [4.44, 7.06, 21.15], [-10.76, 12.38, 19.06], [2.38, 6.06, 18.87]], "relaxed_positions_A": [[-9.53, 13.71, 6.57], [-2.3, 7.79, 7.38], [-11.45, 5.52, 7.51], [-7.67, 10.14, 7.5], [-4.45, 7.61, 7.36], [-2.54, 9.94, 7.36], [-4.63, 9.71, 7.8], [-8.54, 5.01, 7.65], [-6.59, 7.39, 7.66], [-6.16, 10.95, 8.71], [-7.68, 12.2, 9.6], [-2.42, 9.85, 9.67], [-4.34, 7.5, 9.67], [-8.39, 4.91, 9.82], [-6.47, 7.25, 9.82], [-10.04, 14.13, 10.01], [-6.65, 9.38, 10.02], [-4.71, 11.74, 10.02], [-2.85, 8.25, 11.02], [-4.33, 9.45, 11.99], [-6.26, 7.09, 11.99], [-8.19, 4.73, 11.99], [-6.46, 9.23, 12.18], [-4.53, 11.59, 12.19], [-6.66, 11.37, 12.35], [-10.53, 6.65, 12.35], [-8.6, 9.01, 12.35], [-8.14, 12.57, 13.32], [-9.62, 13.77, 14.29], [-4.31, 11.43, 14.33], [-6.25, 9.07, 14.32], [-10.31, 6.5, 14.5], [-8.4, 8.83, 14.53], [-3.33, 8.63, 14.67], [-8.59, 10.98, 14.68], [-12.47, 6.27, 14.68], [-4.8, 9.86, 15.68], [-6.3, 11.09, 16.6], [-8.1, 8.7, 16.65], [-10.17, 6.35, 16.61], [-8.42, 10.83, 16.82], [-12.32, 6.13, 16.83], [-8.7, 12.96, 16.99], [-5.23, 8.2, 16.94], [-3.37, 10.6, 17.06], [-0.89, 6.64, 6.57], [-9.52, 7.79, 7.38], [2.99, 5.52, 7.51], [0.98, 3.06, 7.5], [-11.66, 7.61, 7.36], [-9.76, 9.94, 7.36], [-11.85, 9.71, 7.8], [-9.97, 12.08, 7.65], [-13.81, 7.39, 7.66], [2.49, 3.87, 8.71], [0.96, 5.12, 9.6], [-9.64, 9.85, 9.67], [-11.55, 7.5, 9.67], [-9.82, 11.99, 9.82], [-13.69, 7.25, 9.82], [-1.4, 7.05, 10.01], [-13.87, 9.38, 10.02], [-11.93, 11.74, 10.02], [-10.07, 8.25, 11.02], [-11.54, 9.45, 11.99], [-13.47, 7.09, 11.99], [-9.61, 11.81, 11.99], [-13.68, 9.23, 12.18], [-11.75, 11.59, 12.18], [1.98, 4.29, 12.34], [3.9, 6.65, 12.34], [0.05, 1.93, 12.35], [0.51, 5.49, 13.32], [-0.97, 6.71, 14.27], [-11.55, 11.42, 14.31], [-13.48, 9.06, 14.31], [4.12, 6.5, 14.5], [0.23, 1.74, 14.49], [-10.53, 8.64, 14.67], [0.05, 3.9, 14.65], [1.98, 6.28, 14.66], [-12.03, 9.82, 15.66], [2.38, 3.99, 16.61], [0.47, 1.66, 16.6], [4.27, 6.3, 16.62], [0.23, 3.73, 16.81], [2.14, 6.12, 16.83], [0.02, 5.85, 16.87], [-12.52, 8.22, 16.99], [-10.52, 10.56, 16.95], [-8.1, 6.64, 6.57], [-0.87, 0.72, 7.38], [-4.23, 5.52, 7.51], [-6.24, 3.06, 7.5], [2.77, 7.61, 7.36], [-1.11, 2.86, 7.36], [-3.21, 2.63, 7.8], [-1.32, 5.01, 7.65], [0.63, 7.39, 7.66], [-4.73, 3.87, 8.71], [-6.26, 5.12, 9.6], [-0.99, 2.77, 9.67], [2.88, 7.5, 9.67], [-1.17, 4.91, 9.82], [0.75, 7.25, 9.82], [-8.61, 7.05, 10.01], [0.57, 9.38, 10.02], [-3.28, 4.66, 10.02], [-1.43, 1.17, 11.02], [-2.9, 2.37, 11.99], [0.96, 7.09, 11.99], [-0.97, 4.73, 11.99], [0.76, 9.23, 12.19], [-3.11, 4.51, 12.19], [-5.24, 4.29, 12.35], [-3.31, 6.65, 12.35], [-1.38, 9.02, 12.35], [-6.71, 5.49, 13.33], [-8.18, 6.71, 14.29], [-2.88, 4.34, 14.33], [0.96, 9.04, 14.33], [-3.09, 6.49, 14.52], [-1.19, 8.83, 14.5], [-1.91, 1.55, 14.69], [-7.19, 3.9, 14.68], [-5.23, 6.25, 14.66], [-3.38, 2.74, 15.71], [-4.87, 4.0, 16.59], [-0.99, 8.71, 16.61], [-2.84, 6.3, 16.64], [-7.02, 3.78, 16.83], [-5.05, 6.09, 16.8], [-7.21, 5.88, 16.91], [1.88, 8.23, 17.06], [-1.88, 3.46, 17.02], [1.61, 8.28, 29.31], [-3.13, 3.96, 29.33], [-2.33, 2.0, 27.31], [-4.98, 3.17, 27.31], [1.61, 8.28, 25.25], [-3.13, 3.95, 25.26], [-2.32, 2.0, 23.19], [-4.98, 3.15, 23.2], [1.76, 8.21, 21.1], [-3.15, 4.03, 21.33], [-1.64, 1.22, 18.67], [-4.02, 3.17, 19.04], [-3.68, 10.64, 29.31], [-8.42, 6.32, 29.33], [-7.62, 4.36, 27.31], [-10.27, 5.53, 27.31], [-3.68, 10.64, 25.25], [-8.42, 6.31, 25.26], [-7.61, 4.36, 23.21], [-10.26, 5.5, 23.2], [-3.53, 10.56, 21.09], [-8.43, 6.37, 21.33], [-6.94, 3.45, 18.83], [-9.27, 5.5, 19.05], [-5.77, 5.14, 29.31], [-4.72, 7.89, 29.33], [-3.93, 5.93, 27.31], [-6.57, 7.1, 27.31], [-5.77, 5.13, 25.25], [-4.73, 7.89, 25.26], [-3.98, 5.92, 23.19], [-6.57, 7.11, 23.2], [-5.84, 5.07, 21.06], [-4.82, 7.9, 21.05], [-4.49, 6.08, 18.85], [-6.88, 7.46, 19.12], [-2.08, 6.71, 29.31], [-1.03, 9.46, 29.33], [-0.24, 7.5, 27.31], [-2.88, 8.68, 27.31], [-2.08, 6.71, 25.25], [-1.03, 9.46, 25.26], [-0.2, 7.47, 23.2], [-2.88, 8.68, 23.21], [-2.16, 6.8, 21.23], [-0.91, 9.36, 21.25], [-0.22, 7.63, 19.05], [-2.99, 8.4, 18.75], [-8.96, 13.0, 29.31], [-13.7, 8.68, 29.33], [-12.91, 6.72, 27.31], [0.31, 0.81, 27.31], [-8.96, 13.0, 25.25], [-13.71, 8.67, 25.26], [-12.9, 6.72, 23.21], [0.3, 0.8, 23.19], [-8.81, 12.91, 21.13], [-13.72, 8.76, 21.31], [-12.22, 5.83, 18.83], [-14.63, 7.81, 19.06], [-11.06, 7.5, 29.31], [-10.01, 10.25, 29.33], [-9.22, 8.29, 27.31], [-11.86, 9.46, 27.31], [-11.06, 7.49, 25.25], [-10.01, 10.24, 25.26], [-9.27, 8.27, 23.19], [-11.85, 9.47, 23.19], [-11.14, 7.41, 21.05], [-10.13, 10.23, 21.03], [-9.95, 8.39, 18.67], [-12.2, 9.86, 19.09], [-7.37, 9.07, 29.31], [-6.32, 11.82, 29.33], [-5.52, 9.86, 27.31], [-8.17, 11.03, 27.31], [-7.37, 9.07, 25.25], [-6.32, 11.82, 25.26], [-5.49, 9.83, 23.19], [-8.16, 11.03, 23.21], [-7.46, 9.15, 21.22], [-6.21, 11.71, 21.24], [-5.51, 10.01, 19.05], [-8.27, 10.76, 18.9], [-0.49, 2.78, 29.31], [0.57, 5.53, 29.33], [1.36, 3.57, 27.31], [-1.28, 4.74, 27.31], [-0.49, 2.78, 25.25], [0.56, 5.53, 25.26], [1.31, 3.56, 23.2], [-1.28, 4.76, 23.2], [-0.57, 2.74, 21.04], [0.47, 5.55, 21.08], [0.85, 3.69, 18.88], [-1.59, 5.11, 19.13], [3.21, 4.35, 29.31], [4.26, 7.1, 29.33], [-10.81, 12.22, 27.31], [2.41, 6.32, 27.31], [3.21, 4.35, 25.25], [4.26, 7.1, 25.26], [-10.78, 12.2, 23.2], [2.42, 6.33, 23.2], [3.13, 4.44, 21.24], [4.38, 7.03, 21.15], [-10.75, 12.34, 19.08], [2.39, 6.09, 18.91]], "largest_force_eV_per_A": 0.052}, "run_times": ["structure search with the learned potential PET-MAD and D3 (243 atoms): 451 s on 16 vCPUs (AMD EPYC).", "r²SCAN+rVV10 relaxation of a slab in our DFT code, 7 runs (108 to 243 atoms): 26 to 1,422 s each on 16 vCPUs (AMD EPYC, Intel Xeon).", "r²SCAN+rVV10 single point of a slab in our DFT code, 7 runs (108 to 243 atoms): 37 to 621 s each on 16 vCPUs (AMD EPYC, Intel Xeon)."]}